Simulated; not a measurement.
{"formula": "Ca3Ni2Ge4", "space_group": "C2/m", "property": "relaxed structure and formation energy", "method": {"name": "r²SCAN", "program": "dft", "known_error": "On alloys and other crystals with few anions or none in our tests, it missed measured formation enthalpies by 0.05 eV per atom and volumes by 1.5% on average. Its competing phases and elements may have used any of our builds. Put on one zero, their energies agreed within 0.13 meV per atom in nine of ten, but about one magnetic run in fifty ended in another state."}, "notes": ["A learned potential took the relaxation's first steps, and DFT finished it. No distortion of lower symmetry was looked for, except any that an order of spins or orbitals brings, so the crystal may be unstable against one.", "The hull is built from a list of measured and predicted phases of these elements, in the same method. Most of those were relaxed by a learned potential and then loosely by DFT, which in a few left the potential's cell as it was.", "In our tests the cohesive energies of 22 transition metals missed by 0.4 eV per atom on average, and a compound carries its elements' errors in proportion.", "The states at the Fermi level are averaged over about 0.1 eV.", "A label such as Ca1 counts that element's sites, in the structure's order.", "The formation energy is relative to fcc Ca, ferromagnetic fcc Ni and diamond Ge."], "structure": {"cell": {"a": 11.349, "b": 3.958, "c": 8.417, "beta": 97.93}, "sites": [["Ca", "2a", 0, 0, 0], ["Ca", "4i", 0.335, 0, 0.3394], ["Ni", "4i", 0.3908, 0, 0.7212], ["Ge", "4i", 0.0573, 0, 0.3818], ["Ge", "4i", 0.2839, 0, 0.9307]], "relaxed_in": "r²SCAN", "before_relaxation": {"source": "a calculated one from the Alexandria database", "space_group": "C2/m", "cell": {"a": 11.405, "b": 3.988, "c": 8.513, "beta": 98.65}, "sites": [["Ca", "2a", 0, 0, 0], ["Ca", "4i", 0.3338, 0, 0.3392], ["Ni", "4i", 0.3909, 0, 0.7217], ["Ge", "4i", 0.0561, 0, 0.3824], ["Ge", "4i", 0.2834, 0, 0.9305]]}}, "values": {"formation_energy_eV_per_atom": -0.598, "energy_above_hull_meV_per_atom": 48, "cohesive_energy_eV_per_atom": 4.05, "band_gap_eV": 0.0, "states_at_fermi_level_per_eV_per_atom": 0.39, "unenhanced_sommerfeld_coefficient_mJ_per_K2_per_mol_of_atoms": 0.93, "density_g_per_cm3": 4.68, "volume_Å3_per_atom": 20.8, "magnetic_order": "none", "dimensions_of_bonding": 3, "is_polar": false, "nearest_neighbours_Å": {"Ni–Ge": 2.27, "Ca–Ge": 3.14}, "neighbours": {"Ca1": "8 Ge (4 at 3.14, 2 at 3.19 and 2 at 3.35 Å) and 4 Ni at 3.19 Å", "Ca2": "8 Ge at 3.17 to 3.41 Å and 4 Ni (1 at 3.19 and 3 at 3.22 Å)", "Ni": "3 Ge at 2.27 Å and 6 Ca (3 at 3.19 and 3 at 3.22 Å)", "Ge1": "2 Ni at 2.27 Å (121° apart), 1 Ge at 2.52 Å and 6 Ca (2 at 3.18, 3 at 3.19 and 1 at 3.22 Å)", "Ge2": "1 Ni at 2.27 Å, 2 Ge at 2.47 Å and 6 Ca at 3.14 to 3.41 Å"}, "shortest_distances_of_other_pairs_Å": {"Ca–Ca": 3.96, "Ni–Ni": 3.96}, "lowest_mixture_of_other_formulas": [{"formula": "CaNi2Ge2", "space_group": "I4/mmm", "share_of_atoms": 0.556, "formation_energy_eV_per_atom": -0.557, "structure_is_from": "the Materials Project"}, {"formula": "CaGe", "space_group": "Cmcm", "share_of_atoms": 0.444, "formation_energy_eV_per_atom": -0.757, "structure_is_from": "the Materials Project"}], "energy_above_that_mixture_meV_per_atom": 48}, "notes_on_the_results": {"notes": ["Another structure of this formula, one from Alexandria in space group C2/m too but with its atoms arranged differently, lies 8 meV per atom below the crystal. That structure has a formation energy of −0.606 eV per atom and 19.6 Å³ per atom, and is listed with 9 atoms in its primitive cell. On its own mesh of k-points, that structure's gap is zero in r²SCAN.", "No lower state came from starting with parallel or opposed spins."]}, "run_times": {"relaxation_and_ground_state": ["The learned potential PET-OMat, first guess at the structure, which DFT may not use (9 atoms): 8 s on 4 vCPUs (AMD EPYC).", "r²SCAN single point, 4 runs (9 atoms): from 17 s (48 k-points, spin-polarised) to 18 s (240 k-points, light settings) on 4 vCPUs (Intel Xeon), summing to 69 s.", "r²SCAN single point, 9 runs: from 9 s (9 atoms, 200 k-points, spin-polarised, light settings) to 38 s (18 atoms, 120 k-points, spin-polarised, light settings) on 16 vCPUs (Intel Xeon), summing to 3.1 min.", "r²SCAN relaxation, 2 runs (9 atoms): 25 s (200 k-points, 6 steps) and 27 s (540 k-points, 3 steps) on 16 vCPUs (Intel Xeon).", "r²SCAN single point with band energies (9 atoms, 240 k-points, bands at 353 k-points): 28 s on 16 vCPUs (Intel Xeon).", "Together these used 76 vCPU-minutes."]}}